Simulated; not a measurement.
{"formula": "MgZr4(PO4)6", "space_group": "Pc", "property": "electric field gradients and quadrupole couplings", "method": {"name": "r²SCAN", "program": "dft", "known_error": "In our tests on 74 crystals, 83 quadrupole couplings of various elements lay typically 10% from the measured ones, and within 25% four times in five, though small ones can be far off."}, "notes": ["The gradients are for atoms at rest. Vzz is the tensor's principal value of largest size. A coupling is the size of eQVzz/h, for the isotope's tabulated quadrupole moment Q (Stone, IAEA, INDC(NDS)-0833, 2021). A site's number counts its element's sites in the structure's order.", "The remaining notes are on the crystal's structure and ground state.", "The gap in r²SCAN is typically 20 to 30% too narrow, by our tests."], "caution": "Some of these results are doubtful; see the notes after them.", "structure": {"cell": {"a": 8.902, "b": 8.947, "c": 15.266, "beta": 125.21}, "sites": [["Mg", "2a", 0.0104, 0.0426, 0.0139], ["Zr", "2a", 0.109, 0.3052, 0.5655], ["Zr", "2a", 0.3315, 0.2669, 0.3006], ["Zr", "2a", 0.5934, 0.2217, 0.0628], ["Zr", "2a", 0.8222, 0.2259, 0.7857], ["P", "2a", 0.2154, 0.3708, 0.8239], ["P", "2a", 0.4254, -0.0022, 0.1723], ["P", "2a", 0.5047, 0.4986, 0.1887], ["P", "2a", 0.721, 0.1304, 0.5321], ["P", "2a", 0.9345, 0.3348, 0.0398], ["P", "2a", 0.9946, 0.139, 0.3292], ["O", "2a", 0.0242, 0.2538, 0.4125], ["O", "2a", 0.0624, 0.3313, 0.8377], ["O", "2a", 0.0987, 0.2429, 0.1307], ["O", "2a", 0.1573, 0.3197, 0.7123], ["O", "2a", 0.1628, 0.1388, 0.3253], ["O", "2a", 0.2345, 0.082, 0.6071], ["O", "2a", 0.242, 0.4589, 0.3319], ["O", "2a", 0.355, 0.3858, 0.6159], ["O", "2a", 0.3905, 0.2882, 0.9092], ["O", "2a", 0.4301, 0.0979, 0.2545], ["O", "2a", 0.4336, 0.0866, 0.0897], ["O", "2a", 0.4545, 0.4167, 0.2558], ["O", "2a", 0.5203, 0.3923, 0.1169], ["O", "2a", 0.5648, 0.2338, 0.4517], ["O", "2a", 0.5799, 0.1156, 0.7299], ["O", "2a", 0.6634, 0.0333, 0.0118], ["O", "2a", 0.6888, 0.4201, 0.7604], ["O", "2a", 0.7811, 0.3493, 0.0543], ["O", "2a", 0.7868, 0.1789, 0.6452], ["O", "2a", 0.8188, 0.17, 0.2198], ["O", "2a", 0.8856, 0.1421, 0.5228], ["O", "2a", 0.8749, 0.2329, 0.942], ["O", "2a", 0.9899, 0.511, 0.5255], ["O", "2a", 0.9747, 0.017, 0.8688]], "relaxed_in": "r²SCAN", "starting_structure": "a calculated one from the Materials Project"}, "values": {"sites": {"Mg": {"Vzz_1e21_V_per_m2": -2.56, "asymmetry": 0.12, "Vzz_axis": "towards a neighbouring O", "isotope": "25Mg", "quadrupole_coupling_size_MHz": 12.3, "highest_NQR_line_MHz": 3.68}, "Zr1": {"Vzz_1e21_V_per_m2": -8.28, "asymmetry": 0.52, "isotope": "91Zr", "quadrupole_coupling_size_MHz": 35.2, "highest_NQR_line_MHz": 10.1}, "Zr2": {"Vzz_1e21_V_per_m2": 4.99, "asymmetry": 0.94, "isotope": "91Zr", "quadrupole_coupling_size_MHz": 21.2, "highest_NQR_line_MHz": 5.67}, "Zr3": {"Vzz_1e21_V_per_m2": 4.38, "asymmetry": 0.7, "isotope": "91Zr", "quadrupole_coupling_size_MHz": 18.6, "highest_NQR_line_MHz": 5.18}, "Zr4": {"Vzz_1e21_V_per_m2": -6.29, "asymmetry": 0.97, "isotope": "91Zr", "quadrupole_coupling_size_MHz": 26.8, "highest_NQR_line_MHz": 7.11}, "P1": {"Vzz_1e21_V_per_m2": 0.83, "asymmetry": 0.76}, "P2": {"Vzz_1e21_V_per_m2": 1.78, "asymmetry": 0.27}, "P3": {"Vzz_1e21_V_per_m2": 1.11, "asymmetry": 0.56}, "P4": {"Vzz_1e21_V_per_m2": 1.1, "asymmetry": 0.76}, "P5": {"Vzz_1e21_V_per_m2": 2.0, "asymmetry": 0.89}, "P6": {"Vzz_1e21_V_per_m2": 1.82, "asymmetry": 0.48}, "O1": {"Vzz_1e21_V_per_m2": 9.08, "asymmetry": 0.13, "isotope": "17O", "quadrupole_coupling_size_MHz": 5.62, "highest_NQR_line_MHz": 1.68}, "O2": {"Vzz_1e21_V_per_m2": 8.94, "asymmetry": 0.03, "isotope": "17O", "quadrupole_coupling_size_MHz": 5.53, "highest_NQR_line_MHz": 1.66}, "O3": {"Vzz_1e21_V_per_m2": 8.55, "asymmetry": 0.54, "isotope": "17O", "quadrupole_coupling_size_MHz": 5.29, "highest_NQR_line_MHz": 1.51}, "O4": {"Vzz_1e21_V_per_m2": 9.33, "asymmetry": 0.07, "isotope": "17O", "quadrupole_coupling_size_MHz": 5.77, "highest_NQR_line_MHz": 1.73}, "O5": {"Vzz_1e21_V_per_m2": 9.35, "asymmetry": 0.16, "isotope": "17O", "quadrupole_coupling_size_MHz": 5.79, "highest_NQR_line_MHz": 1.73}, "O6": {"Vzz_1e21_V_per_m2": 9.2, "asymmetry": 0.51, "isotope": "17O", "quadrupole_coupling_size_MHz": 5.69, "highest_NQR_line_MHz": 1.63}, "O7": {"Vzz_1e21_V_per_m2": 9.25, "asymmetry": 0.18, "isotope": "17O", "quadrupole_coupling_size_MHz": 5.73, "highest_NQR_line_MHz": 1.71}, "O8": {"Vzz_1e21_V_per_m2": 9.08, "asymmetry": 0.02, "isotope": "17O", "quadrupole_coupling_size_MHz": 5.62, "highest_NQR_line_MHz": 1.69}, "O9": {"Vzz_1e21_V_per_m2": 9.41, "asymmetry": 0.01, "isotope": "17O", "quadrupole_coupling_size_MHz": 5.83, "highest_NQR_line_MHz": 1.75}, "O10": {"Vzz_1e21_V_per_m2": 9.25, "asymmetry": 0.05, "isotope": "17O", "quadrupole_coupling_size_MHz": 5.73, "highest_NQR_line_MHz": 1.72}, "O11": {"Vzz_1e21_V_per_m2": 9.02, "asymmetry": 0.17, "isotope": "17O", "quadrupole_coupling_size_MHz": 5.58, "highest_NQR_line_MHz": 1.67}, "O12": {"Vzz_1e21_V_per_m2": 9.53, "asymmetry": 0.2, "isotope": "17O", "quadrupole_coupling_size_MHz": 5.9, "highest_NQR_line_MHz": 1.76}, "O13": {"Vzz_1e21_V_per_m2": 8.97, "asymmetry": 0.02, "isotope": "17O", "quadrupole_coupling_size_MHz": 5.55, "highest_NQR_line_MHz": 1.67}, "O14": {"Vzz_1e21_V_per_m2": 9.33, "asymmetry": 0.08, "isotope": "17O", "quadrupole_coupling_size_MHz": 5.78, "highest_NQR_line_MHz": 1.73}, "O15": {"Vzz_1e21_V_per_m2": 9.14, "asymmetry": 0.09, "isotope": "17O", "quadrupole_coupling_size_MHz": 5.66, "highest_NQR_line_MHz": 1.69}, "O16": {"Vzz_1e21_V_per_m2": 8.91, "asymmetry": 0.07, "isotope": "17O", "quadrupole_coupling_size_MHz": 5.51, "highest_NQR_line_MHz": 1.65}, "O17": {"Vzz_1e21_V_per_m2": 9.1, "asymmetry": 0.09, "isotope": "17O", "quadrupole_coupling_size_MHz": 5.63, "highest_NQR_line_MHz": 1.69}, "O18": {"Vzz_1e21_V_per_m2": 8.91, "asymmetry": 0.12, "isotope": "17O", "quadrupole_coupling_size_MHz": 5.52, "highest_NQR_line_MHz": 1.65}, "O19": {"Vzz_1e21_V_per_m2": 9.27, "asymmetry": 0.16, "isotope": "17O", "quadrupole_coupling_size_MHz": 5.74, "highest_NQR_line_MHz": 1.71}, "O20": {"Vzz_1e21_V_per_m2": 9.68, "asymmetry": 0.06, "isotope": "17O", "quadrupole_coupling_size_MHz": 5.99, "highest_NQR_line_MHz": 1.8}, "O21": {"Vzz_1e21_V_per_m2": 9.2, "asymmetry": 0.45, "isotope": "17O", "quadrupole_coupling_size_MHz": 5.69, "highest_NQR_line_MHz": 1.65}, "O22": {"Vzz_1e21_V_per_m2": 9.1, "asymmetry": 0.28, "isotope": "17O", "quadrupole_coupling_size_MHz": 5.63, "highest_NQR_line_MHz": 1.66}, "O23": {"Vzz_1e21_V_per_m2": 9.23, "asymmetry": 0.09, "isotope": "17O", "quadrupole_coupling_size_MHz": 5.72, "highest_NQR_line_MHz": 1.71}, "O24": {"Vzz_1e21_V_per_m2": 9.37, "asymmetry": 0.37, "isotope": "17O", "quadrupole_coupling_size_MHz": 5.8, "highest_NQR_line_MHz": 1.7}}}, "ground_state": {"method": "r²SCAN", "program": "dft", "energy_above_hull_meV_per_atom": 6, "magnetic_order": "none"}, "notes_on_the_results": {"notes": ["Among the atoms of Mg, Vzz lies along 2 different directions.", "Where the asymmetry is near 1, Vzz's sign and axis say little."]}, "run_times": {"this_property": ["r²SCAN single point with electric field gradients (70 atoms, 36 k-points): 61 s on 16 vCPUs (AMD EPYC)."]}}